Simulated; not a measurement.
{"formula": "Mg5Pd6Cu", "space_group": "Immm", "property": "orbital make-up of the electronic states", "method": {"name": "r²SCAN, with Löwdin's projections of the states", "program": "our DFT code", "known_error": "In our tests on 61 crystals, our DFT code and VASP agreed within 0.05 eV on a centre and 1 point on a share nine times in ten, but another choice of orbitals often changes a share by 10 to 60% of itself, and typically moves a centre by 0.1 eV, or by 0.3 for an early metal's d and 0.7 for a metal's p."}, "notes": ["Our DFT code projects the states on free atoms' orbitals, made orthogonal by Löwdin's method, and our own script averages over energy, so counts and shares are approximate.", "A shell's centre is the mean energy of the middle 80% of its filled states, over all its element's atoms, and its marks are the means around their 10% and 90% points. Its count includes its share of the bonds, so a formally empty shell has one too.", "Energies are from the Fermi level, and states are counted down to −12 eV. A shell may have gaps between its marks, so its centre is a mean and needn't be a level. Weight in a distant band can pull a mark far out, and the centre too.", "Densities of states are of both spins, and are converged to about 5%, except beside narrow peaks and in dips. Those at the Fermi level are averaged over about 0.1 eV, so beside a steep edge they take in its tail."], "caution": "Some of these results are doubtful; see the notes after them.", "structure": {"cell": {"a": 4.467, "b": 6.071, "c": 13.419}, "sites": [["Mg", "2a", 0, 0, 0], ["Mg", "4i", 0, 0, 0.3334], ["Mg", "4j", 0.5, 0, 0.166], ["Pd", "4h", 0, 0.2435, 0.5], ["Pd", "8l", 0, 0.2537, 0.1645], ["Cu", "2d", 0.5, 0, 0.5]], "relaxed_in": "r²SCAN", "starting_structure": "a calculated one from the Alexandria database"}, "values": {"filled_shells": {"Pd 4d": {"electrons_per_atom": 9.6, "centre_eV": -3.26, "lower_mark_eV": -4.6, "upper_mark_eV": -1.9}, "Cu 3d": {"electrons_per_atom": 9.8, "centre_eV": -2.32, "lower_mark_eV": -3.9, "upper_mark_eV": -1.4}}, "states_at_the_fermi_level_per_eV_per_atom": 0.33, "mean_states_per_eV_per_atom_in_ranges_from_the_fermi_level": {"−1.5 to 0 eV": 0.34, "−0.3 to 0 eV": 0.32, "0 to 0.3 eV": 0.35, "0 to 1.5 eV": 0.32}, "shares_at_the_fermi_level_percent": {"Pd 4d": 26, "Cu 3d": 3, "the rest": 71}, "states_at_the_fermi_level_per_eV_per_atom_of_its_element": {"Pd 4d": 0.17, "Cu 3d": 0.11}}, "ground_state": {"method": "r²SCAN", "program": "our DFT code", "energy_above_hull_meV_per_atom": 6, "magnetic_order": "none"}, "notes_on_the_results": {"notes": ["Within 1.5 eV of the Fermi level the density of states, per eV and atom and averaged over about 0.1 eV, is highest (1.01) at the lower end of that range. Within 1.5 eV of the Fermi level it is lowest (0.19) at −0.50 eV.", "The rest of the states lies in shells that aren't named, such as most elements' outer s, or in no orbital, as between the atoms. At the Fermi level it is so large that the named shells are a poor description. Most metals' empty p shells aren't projected on, so their neighbours' counts and shares take in part of that weight."]}, "run_times": {"this_property": ["Our DFT code, r²SCAN single point with density of states (12 atoms, 9×9×9 k-mesh, 16×16×16 k-mesh for the density of states): 64 s on 16 vCPUs (AMD EPYC)."]}}